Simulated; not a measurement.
{"formula": "TcI3Cl", "space_group": "C2/m", "property": "Bader charges", "method": {"name": "r²SCAN+rVV10, with Bader's analysis of the density", "program": "our DFT code", "known_error": "In our tests on over 100 crystals, our DFT code's and VASP's mean charges of an element differed by 0.01 e in the median, and by about 0.3 e at most, in perchlorates, where our DFT code's match a calculation with all the electrons."}, "notes": ["Sites are numbered by element in the order of the structure's list, and are given only where an element's atoms differ by 0.05 e or more.", "A Bader charge is not an oxidation state: in a salt it's usually smaller, and in an alloy it also counts how the atoms share the space.", "Our own script averages the atoms' charges, and gives any maximum of the density on a bond between two like atoms of a non-metal or metalloid to those atoms.", "The values leave out spin–orbit coupling.", "The remaining notes are on the crystal's structure and ground state.", "Without a U, the gap in r²SCAN+rVV10 of a compound with moments on an open d shell can be several times too narrow.", "With spin–orbit coupling a gap in r²SCAN+rVV10 is usually too narrow, so it needn't be nearer the real one than the gap without.", "r²SCAN+rVV10 can choose the wrong magnetic order, or give one to a crystal that really has none."], "caution": "The crystal's structure or ground state is in some doubt; see the notes after the results.", "values": {"mean_charges_e": {"Tc": 1.1, "I": -0.19, "Cl": -0.53}, "charges_of_unlike_sites_e": {"I1": -0.15, "I2": -0.15, "I3": -0.27}, "mean_basin_volumes_Å3": {"Tc": 15.3, "I": 39.1, "Cl": 29.5}}, "structure": {"cell": {"a": 8.5, "b": 9.928, "c": 7.684, "beta": 91.99}, "sites": [["Tc", "4i", 0.0028, 0, 0.2394], ["I", "4g", 0, 0.2054, 0], ["I", "4h", 0, 0.1915, 0.5], ["I", "4i", 0.3171, 0, 0.2568], ["Cl", "4i", 0.2713, 0, 0.7679]], "relaxed_in": "r²SCAN+rVV10", "starting_structure": "a calculated one from the Alexandria database"}, "ground_state": {"method": "r²SCAN+rVV10", "program": "our DFT code", "energy_above_hull_meV_per_atom": 37, "magnetic_order": "antiferromagnetic"}, "notes_on_the_results": {"notes": ["The remaining notes are on the crystal's structure and ground state.", "The crystal's relaxation began in space group Cmcm with 10 atoms in the primitive cell, and didn't keep that symmetry.", "The ground state's band edges weren't searched for again with spin–orbit coupling, so its gap with that may be too wide."]}, "run_times": {"this_property": ["Our DFT code, r²SCAN+rVV10 single point with Bader charges (20 atoms, 144 k-points, spin-polarised): 3.1 min on 16 vCPUs (Intel Xeon)."]}}